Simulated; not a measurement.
{"material": "amorphous Ga₀.₅Mg₀.₅O₀.₉₁N₀.₂₃ on 4H-SiC", "family": "amorphous insulators on GaN and silicon carbide", "design": {"channel": "4H-SiC", "host": "Ga", "guest": "Mg", "share": 0.5, "nitrogen": 0.2}, "what": "one periodic stack of amorphous Ga₀.₅Mg₀.₅O₀.₉₁N₀.₂₃ and 4H-SiC(0001), with two interfaces", "formula": "Ga29Mg29C120H24N15O62Si120", "method": "Quenched from the melt with the learned potential PET-MAD, and partly relaxed in r²SCAN with the channel's inner planes held. The barriers use this stack's line-up, HSE06 edges for the channel, and dielectric-dependent PBE0 edges for the vibrating glass. The channel is two mirrored halves, whose backs are capped with hydrogen and face each other across a gap.", "check_against_measurements": {"summary": "Barriers for holes were compared with 18 photoemission values from three groups, mostly of simple oxides on GaN. A change of insulator within one group's values was 0.63 eV off, against 1.03 eV for predicting no change, but among the metal oxides alone it was hardly better than predicting no change. Barriers for electrons failed the same check (1.6 eV off, no better than no change), and oxynitrides, the interface's own dipole and the other properties are unchecked.", "properties": {"barrier for holes": {"bar": "missed, with an error in a change of 0.63 eV, where 0.5 was allowed and predicting no change gives 1.03", "least_change_taken_as_resolved": "0.65 eV"}}, "failed": {"barrier for electrons": "an error in a change of 1.63 eV, against a bar of 0.50 and 1.60 for predicting no change"}}, "known_limit": "Against 12 measured cases on GaN and SiC, ten of this method's conduction edges were within about 0.8 eV, as often high as low. MgO's was about 3 eV too low, and that of an oxide of Al and Ti 1.5 eV too high. So a change in the barrier for electrons between insulators was no better than predicting none.", "caveats": ["By our own rule, a cell is partly crystallised if its cations' strongest Bragg peak is over half a perfect crystal's. Glassy ones have 0.15 to 0.4 of it, and some lie between.", "The hybrid's gaps of these glasses can miss those of real films by about 2 eV either way. Silica's is 9.9 eV against a measured 8.9 (Afanas'ev and Stesmans, 2000), and MgO's barriers on GaN are 2.3 eV for holes and 0.1 for electrons, against a measured 1.2 and 2.8 (Supardan and colleagues, 2019)."], "why_null": "On GaN, this method put the conduction edge about 3 eV too low for MgO, and 1.5 eV too high for an oxide of Al and Ti, so it gives no barrier for electrons for insulators like those.", "quench_ps": 13.8, "partly_crystallised": false, "strongest_bragg_peak_of_the_cations": 0.301, "barriers_ev": {"electrons": null, "holes": 1.147}, "r2scan_gap_at_one_k_point_ev": 1.926, "largest_force_left_ev_angstrom": 0.098, "structure_from_learned_potential": {"lattice_angstrom": [[9.228, 5.328, 0.0], [-9.228, 5.328, 0.0], [0.0, 0.0, 45.439]], "sites_fractional": [["Si", 0.0001, 0.5019, 0.6022], ["Si", 0.1641, 0.8375, 0.6037], ["Si", 0.0001, 0.0035, 0.6029], ["Si", 0.1696, 0.337, 0.6021], ["Si", 0.3354, 0.6706, 0.6033], ["Si", 0.3377, 0.1732, 0.6056], ["Si", 0.5001, 0.504, 0.6022], ["Si", 0.6659, 0.8366, 0.6024], ["Si", 0.4976, 0.0007, 0.603], ["Si", 0.6697, 0.3389, 0.6043], ["Si", 0.8323, 0.6721, 0.6016], ["Si", 0.833, 0.1696, 0.6031], ["C", 0.168, 0.6706, 0.5902], ["C", 0.3328, 0.0033, 0.5901], ["C", 0.1688, 0.1694, 0.5899], ["C", 0.3339, 0.504, 0.5889], ["C", 0.4997, 0.8362, 0.5891], ["C", 0.5025, 0.3376, 0.5899], ["C", 0.6651, 0.6703, 0.5886], ["C", 0.833, 0.0031, 0.5894], ["C", 0.6658, 0.169, 0.5901], ["C", 0.8343, 0.5037, 0.5889], ["C", 0.9999, 0.8374, 0.5887], ["C", 0.0006, 0.3348, 0.5892], ["Si", 0.167, 0.6676, 0.548], ["Si", 0.3331, 0.0009, 0.5482], ["Si", 0.1673, 0.1669, 0.548], ["Si", 0.3334, 0.5007, 0.5474], ["Si", 0.4997, 0.8337, 0.5475], ["Si", 0.5004, 0.3337, 0.5481], ["Si", 0.6663, 0.6671, 0.5473], ["Si", 0.8333, 0.0005, 0.5477], ["Si", 0.6662, 0.1671, 0.548], ["Si", 0.8331, 0.5003, 0.5476], ["Si", 0.0003, 0.8342, 0.5475], ["Si", 0.9998, 0.3332, 0.5476], ["C", 0.1667, 0.5, 0.5339], ["C", 0.3333, 0.8333, 0.5339], ["C", 0.1667, 1.0, 0.5339], ["C", 0.3333, 0.3333, 0.5339], ["C", 0.5, 0.6667, 0.5339], ["C", 0.5, 0.1667, 0.5339], ["C", 0.6667, 0.5, 0.5339], ["C", 0.8333, 0.8333, 0.5339], ["C", 0.6667, 1.0, 0.5339], ["C", 0.8333, 0.3333, 0.5339], ["C", 0.0, 0.6667, 0.5339], ["C", 0.0, 0.1667, 0.5339], ["Si", 0.1667, 0.5, 0.4923], ["Si", 0.3333, 0.8333, 0.4923], ["Si", 0.1667, 1.0, 0.4923], ["Si", 0.3333, 0.3333, 0.4923], ["Si", 0.5, 0.6667, 0.4923], ["Si", 0.5, 0.1667, 0.4923], ["Si", 0.6667, 0.5, 0.4923], ["Si", 0.8333, 0.8333, 0.4923], ["Si", 0.6667, 1.0, 0.4923], ["Si", 0.8333, 0.3333, 0.4923], ["Si", 0.0, 0.6667, 0.4923], ["Si", 0.0, 0.1667, 0.4923], ["C", 0.1667, 0.6667, 0.4784], ["C", 0.3333, 0.0, 0.4784], ["C", 0.1667, 0.1667, 0.4784], ["C", 0.3333, 0.5, 0.4784], ["C", 0.5, 0.8333, 0.4784], ["C", 0.5, 0.3333, 0.4784], ["C", 0.6667, 0.6667, 0.4784], ["C", 0.8333, 0.0, 0.4784], ["C", 0.6667, 0.1667, 0.4784], ["C", 0.8333, 0.5, 0.4784], ["C", 0.0, 0.8333, 0.4784], ["C", 0.0, 0.3333, 0.4784], ["Si", 0.1667, 0.6667, 0.4368], ["Si", 0.3333, 0.0, 0.4368], ["Si", 0.1667, 0.1667, 0.4368], ["Si", 0.3333, 0.5, 0.4368], ["Si", 0.5, 0.8333, 0.4368], ["Si", 0.5, 0.3333, 0.4368], ["Si", 0.6667, 0.6667, 0.4368], ["Si", 0.8333, 0.0, 0.4368], ["Si", 0.6667, 0.1667, 0.4368], ["Si", 0.8333, 0.5, 0.4368], ["Si", 0.0, 0.8333, 0.4368], ["Si", 0.0, 0.3333, 0.4368], ["C", 1.0, 0.5, 0.4231], ["C", 0.1667, 0.8333, 0.4231], ["C", 0.0, 0.0, 0.4231], ["C", 0.1667, 0.3333, 0.4231], ["C", 0.3333, 0.6667, 0.4231], ["C", 0.3333, 0.1667, 0.4231], ["C", 0.5, 0.5, 0.4231], ["C", 0.6667, 0.8333, 0.4231], ["C", 0.5, 1.0, 0.4231], ["C", 0.6667, 0.3333, 0.4231], ["C", 0.8333, 0.6667, 0.4231], ["C", 0.8333, 0.1667, 0.4231], ["Si", 1.0, 0.5, 0.3814], ["Si", 0.1667, 0.8333, 0.3814], ["Si", 0.0, 0.0, 0.3814], ["Si", 0.1667, 0.3333, 0.3814], ["Si", 0.3333, 0.6667, 0.3814], ["Si", 0.3333, 0.1667, 0.3814], ["Si", 0.5, 0.5, 0.3814], ["Si", 0.6667, 0.8333, 0.3814], ["Si", 0.5, 1.0, 0.3814], ["Si", 0.6667, 0.3333, 0.3814], ["Si", 0.8333, 0.6667, 0.3814], ["Si", 0.8333, 0.1667, 0.3814], ["C", 0.1667, 0.6667, 0.3676], ["C", 0.3333, 0.0, 0.3676], ["C", 0.1667, 0.1667, 0.3676], ["C", 0.3333, 0.5, 0.3676], ["C", 0.5, 0.8333, 0.3676], ["C", 0.5, 0.3333, 0.3676], ["C", 0.6667, 0.6667, 0.3676], ["C", 0.8333, 0.0, 0.3676], ["C", 0.6667, 0.1667, 0.3676], ["C", 0.8333, 0.5, 0.3676], ["C", 0.0, 0.8333, 0.3676], ["C", 0.0, 0.3333, 0.3676], ["H", 0.1667, 0.6667, 0.344], ["H", 0.3333, 0.0, 0.344], ["H", 0.1667, 0.1667, 0.344], ["H", 0.3333, 0.5, 0.344], ["H", 0.5, 0.8333, 0.344], ["H", 0.5, 0.3333, 0.344], ["H", 0.6667, 0.6667, 0.344], ["H", 0.8333, 0.0, 0.344], ["H", 0.6667, 0.1667, 0.344], ["H", 0.8333, 0.5, 0.344], ["H", 0.0, 0.8333, 0.344], ["H", 0.0, 0.3333, 0.344], ["Si", 0.001, 0.5046, 0.0014], ["Si", 0.1635, 0.8355, 0.9999], ["Si", 0.0063, 0.0072, 0.9969], ["Si", 0.167, 0.3352, 0.0006], ["Si", 0.3317, 0.6682, 0.9989], ["Si", 0.3409, 0.175, 0.9996], ["Si", 0.5008, 0.5032, 0.9999], ["Si", 0.6659, 0.834, 0.9992], ["Si", 0.4978, 1.0, 0.9994], ["Si", 0.6689, 0.337, 0.0002], ["Si", 0.8331, 0.6697, 0.9991], ["Si", 0.8328, 0.1694, 0.9984], ["C", 0.168, 0.6709, 0.0139], ["C", 0.3332, 0.0026, 0.0129], ["C", 0.1701, 0.1697, 0.0131], ["C", 0.3328, 0.5028, 0.0138], ["C", 0.4996, 0.8343, 0.0133], ["C", 0.5041, 0.3382, 0.0144], ["C", 0.6678, 0.6705, 0.0135], ["C", 0.8353, 0.0025, 0.0117], ["C", 0.6658, 0.1674, 0.013], ["C", 0.8339, 0.5036, 0.0139], ["C", 0.9992, 0.8379, 0.0131], ["C", 0.9986, 0.3345, 0.0139], ["Si", 0.1673, 0.6675, 0.0554], ["Si", 0.3334, 0.0004, 0.055], ["Si", 0.167, 0.1667, 0.055], ["Si", 0.3332, 0.5006, 0.0552], ["Si", 0.4999, 0.8332, 0.0551], ["Si", 0.5007, 0.3342, 0.0555], ["Si", 0.667, 0.6677, 0.0552], ["Si", 0.8339, 0.0003, 0.0544], ["Si", 0.6666, 0.1665, 0.055], ["Si", 0.8332, 0.5007, 0.0555], ["Si", 0.9996, 0.8346, 0.0549], ["Si", 0.9994, 0.3331, 0.0554], ["C", 0.1667, 0.5, 0.0691], ["C", 0.3333, 0.8333, 0.0691], ["C", 0.1667, 1.0, 0.0691], ["C", 0.3333, 0.3333, 0.0691], ["C", 0.5, 0.6667, 0.0691], ["C", 0.5, 0.1667, 0.0691], ["C", 0.6667, 0.5, 0.0691], ["C", 0.8333, 0.8333, 0.0691], ["C", 0.6667, 1.0, 0.0691], ["C", 0.8333, 0.3333, 0.0691], ["C", 0.0, 0.6667, 0.0691], ["C", 0.0, 0.1667, 0.0691], ["Si", 0.1667, 0.5, 0.1108], ["Si", 0.3333, 0.8333, 0.1108], ["Si", 0.1667, 1.0, 0.1108], ["Si", 0.3333, 0.3333, 0.1108], ["Si", 0.5, 0.6667, 0.1108], ["Si", 0.5, 0.1667, 0.1108], ["Si", 0.6667, 0.5, 0.1108], ["Si", 0.8333, 0.8333, 0.1108], ["Si", 0.6667, 1.0, 0.1108], ["Si", 0.8333, 0.3333, 0.1108], ["Si", 0.0, 0.6667, 0.1108], ["Si", 0.0, 0.1667, 0.1108], ["C", 0.1667, 0.6667, 0.1247], ["C", 0.3333, 0.0, 0.1247], ["C", 0.1667, 0.1667, 0.1247], ["C", 0.3333, 0.5, 0.1247], ["C", 0.5, 0.8333, 0.1247], ["C", 0.5, 0.3333, 0.1247], ["C", 0.6667, 0.6667, 0.1247], ["C", 0.8333, 0.0, 0.1247], ["C", 0.6667, 0.1667, 0.1247], ["C", 0.8333, 0.5, 0.1247], ["C", 0.0, 0.8333, 0.1247], ["C", 0.0, 0.3333, 0.1247], ["Si", 0.1667, 0.6667, 0.1662], ["Si", 0.3333, 0.0, 0.1662], ["Si", 0.1667, 0.1667, 0.1662], ["Si", 0.3333, 0.5, 0.1662], ["Si", 0.5, 0.8333, 0.1662], ["Si", 0.5, 0.3333, 0.1662], ["Si", 0.6667, 0.6667, 0.1662], ["Si", 0.8333, 0.0, 0.1662], ["Si", 0.6667, 0.1667, 0.1662], ["Si", 0.8333, 0.5, 0.1662], ["Si", 0.0, 0.8333, 0.1662], ["Si", 0.0, 0.3333, 0.1662], ["C", 1.0, 0.5, 0.18], ["C", 0.1667, 0.8333, 0.18], ["C", 0.0, 0.0, 0.18], ["C", 0.1667, 0.3333, 0.18], ["C", 0.3333, 0.6667, 0.18], ["C", 0.3333, 0.1667, 0.18], ["C", 0.5, 0.5, 0.18], ["C", 0.6667, 0.8333, 0.18], ["C", 0.5, 1.0, 0.18], ["C", 0.6667, 0.3333, 0.18], ["C", 0.8333, 0.6667, 0.18], ["C", 0.8333, 0.1667, 0.18], ["Si", 1.0, 0.5, 0.2216], ["Si", 0.1667, 0.8333, 0.2216], ["Si", 0.0, 0.0, 0.2216], ["Si", 0.1667, 0.3333, 0.2216], ["Si", 0.3333, 0.6667, 0.2216], ["Si", 0.3333, 0.1667, 0.2216], ["Si", 0.5, 0.5, 0.2216], ["Si", 0.6667, 0.8333, 0.2216], ["Si", 0.5, 1.0, 0.2216], ["Si", 0.6667, 0.3333, 0.2216], ["Si", 0.8333, 0.6667, 0.2216], ["Si", 0.8333, 0.1667, 0.2216], ["C", 0.1667, 0.6667, 0.2355], ["C", 0.3333, 0.0, 0.2355], ["C", 0.1667, 0.1667, 0.2355], ["C", 0.3333, 0.5, 0.2355], ["C", 0.5, 0.8333, 0.2355], ["C", 0.5, 0.3333, 0.2355], ["C", 0.6667, 0.6667, 0.2355], ["C", 0.8333, 0.0, 0.2355], ["C", 0.6667, 0.1667, 0.2355], ["C", 0.8333, 0.5, 0.2355], ["C", 0.0, 0.8333, 0.2355], ["C", 0.0, 0.3333, 0.2355], ["H", 0.1667, 0.6667, 0.2591], ["H", 0.3333, 0.0, 0.2591], ["H", 0.1667, 0.1667, 0.2591], ["H", 0.3333, 0.5, 0.2591], ["H", 0.5, 0.8333, 0.2591], ["H", 0.5, 0.3333, 0.2591], ["H", 0.6667, 0.6667, 0.2591], ["H", 0.8333, 0.0, 0.2591], ["H", 0.6667, 0.1667, 0.2591], ["H", 0.8333, 0.5, 0.2591], ["H", 0.0, 0.8333, 0.2591], ["H", 0.0, 0.3333, 0.2591], ["Mg", 0.8364, 0.7449, 0.7701], ["Mg", 0.5658, 0.5213, 0.777], ["Ga", 0.3019, 0.6506, 0.8826], ["O", 0.3271, 0.7541, 0.794], ["N", 0.3379, 0.9831, 0.7506], ["O", 0.5085, 0.6795, 0.686], ["O", 0.9917, 0.8181, 0.7391], ["O", 0.6471, 0.1496, 0.7386], ["O", 0.3196, 0.5038, 0.7425], ["O", 0.4941, 0.9888, 0.9627], ["N", 0.8261, 0.1684, 0.9597], ["Mg", 0.3098, 0.9956, 0.6648], ["N", 0.3164, 0.0116, 0.8467], ["Ga", 0.1531, 0.8224, 0.7584], ["Ga", 0.2524, 0.5769, 0.7721], ["Ga", 0.7572, 0.9809, 0.7784], ["Mg", 0.8574, 0.042, 0.8351], ["O", 0.0368, 0.3672, 0.9188], ["O", 0.3499, 0.6748, 0.64], ["O", 0.9206, 0.2456, 0.8518], ["Mg", 0.4304, 0.145, 0.8866], ["N", 0.828, 0.6779, 0.6392], ["Mg", 0.8193, 0.6419, 0.7143], ["Mg", 0.3189, 0.1635, 0.759], ["Ga", 0.1581, 0.4999, 0.9458], ["O", 0.8396, 0.6742, 0.9631], ["O", 0.0448, 0.0374, 0.8472], ["O", 0.3206, 0.3654, 0.6896], ["Ga", 0.468, 0.0127, 0.7189], ["O", 0.8145, 0.8609, 0.8013], ["O", 0.6214, 0.2069, 0.8669], ["O", 0.2101, 0.1403, 0.7956], ["O", 0.7425, 0.8428, 0.8596], ["N", 0.6804, 0.3457, 0.6427], ["Ga", 0.3306, 0.5148, 0.6646], ["Ga", 0.9734, 0.3231, 0.8136], ["Mg", 0.4828, 0.4993, 0.7188], ["Mg", 0.0783, 0.2832, 0.8826], ["O", 0.1772, 0.3476, 0.6385], ["O", 0.6304, 0.498, 0.6878], ["O", 0.758, 0.5648, 0.8555], ["Ga", 0.386, 0.4159, 0.8909], ["N", 0.4323, 0.8085, 0.8576], ["O", 0.6504, 0.831, 0.9617], ["O", 0.9177, 0.0969, 0.9014], ["O", 0.8334, 0.1717, 0.6397], ["Ga", 0.9464, 0.4566, 0.7559], ["O", 0.5216, 0.1882, 0.6936], ["O", 0.8291, 0.4128, 0.9007], ["O", 0.6738, 0.342, 0.9636], ["Mg", 0.9305, 0.9342, 0.8837], ["Ga", 0.9888, 0.8304, 0.6632], ["Mg", 0.479, 0.9472, 0.7756], ["O", 0.1545, 0.8447, 0.6396], ["N", 0.9112, 0.1436, 0.7944], ["O", 0.6024, 0.9723, 0.8111], ["O", 0.067, 0.6907, 0.852], ["Mg", 0.1585, 0.6667, 0.7], ["O", 0.747, 0.5884, 0.7985], ["O", 0.4957, 0.3481, 0.7488], ["O", 0.858, 0.9843, 0.7372], ["N", 0.5169, 0.3537, 0.9036], ["Mg", 0.1708, 0.1775, 0.6656], ["O", 0.3635, 0.3311, 0.848], ["O", 0.9986, 0.3294, 0.7396], ["N", 0.0242, 0.0182, 0.9578], ["O", 0.2209, 0.254, 0.9053], ["O", 0.9712, 0.6538, 0.6855], ["Mg", 0.9786, 0.6104, 0.8904], ["Mg", 0.3101, 0.8519, 0.9385], ["Mg", 0.6545, 0.1549, 0.6619], ["Mg", 0.0135, 0.3417, 0.6605], ["O", 0.9954, 0.0042, 0.6393], ["O", 0.1662, 0.4946, 0.6874], ["Ga", 0.4802, 0.7705, 0.8201], ["Mg", 0.9066, 0.5919, 0.822], ["Mg", 0.8471, 0.3649, 0.9417], ["O", 0.1527, 0.8345, 0.9636], ["O", 0.6622, 0.9979, 0.6881], ["N", 0.5053, 0.5059, 0.9629], ["N", 0.3453, 0.1818, 0.6431], ["Ga", 0.6644, 0.6691, 0.6625], ["O", 0.1632, 0.1824, 0.7373], ["O", 0.8095, 0.4647, 0.7327], ["N", 0.327, 0.6663, 0.96], ["O", 0.1251, 0.9877, 0.6879], ["O", 0.9882, 0.806, 0.9042], ["O", 0.2985, 0.0017, 0.913], ["O", 0.9911, 0.4913, 0.6384], ["Ga", 0.5297, 0.3657, 0.9449], ["O", 0.5927, 0.8814, 0.7547], ["O", 0.1895, 0.6956, 0.906], ["Ga", 0.6938, 0.6713, 0.8311], ["Mg", 0.1862, 0.8684, 0.8816], ["O", 0.497, 0.5125, 0.639], ["Ga", 0.6253, 0.3083, 0.7299], ["Ga", 0.9909, 0.1733, 0.9396], ["O", 0.3679, 0.196, 0.964], ["Ga", 0.0266, 0.9983, 0.7219], ["N", 0.1769, 0.4237, 0.8001], ["Ga", 0.2519, 0.1383, 0.8368], ["Ga", 0.8471, 0.5232, 0.656], ["O", 0.9943, 0.1867, 0.6888], ["Ga", 0.5104, 0.3308, 0.6634], ["O", 0.3567, 0.8607, 0.6909], ["Ga", 0.486, 0.6474, 0.9442], ["O", 0.0049, 0.5077, 0.9653], ["Mg", 0.8357, 0.0066, 0.665], ["O", 0.8168, 0.8174, 0.6872], ["O", 0.6254, 0.9824, 0.9056], ["O", 0.6681, 0.6509, 0.7413], ["Ga", 0.498, 0.8386, 0.6664], ["O", 0.6618, 0.8368, 0.6391], ["Mg", 0.8317, 0.1455, 0.7231], ["Mg", 0.5153, 0.0292, 0.8443], ["N", 0.5042, 0.6094, 0.814], ["Mg", 0.215, 0.8105, 0.8242], ["Mg", 0.7884, 0.1992, 0.8863], ["Mg", 0.2271, 0.1168, 0.9334], ["Ga", 0.1645, 0.3549, 0.7168], ["Ga", 0.987, 0.8302, 0.9449], ["O", 0.0651, 0.8007, 0.795], ["O", 0.2363, 0.4712, 0.8653], ["Mg", 0.0287, 0.9601, 0.8071], ["Ga", 0.3182, 0.4596, 0.8288], ["O", 0.155, 0.3318, 0.9644], ["N", 0.4622, 0.6303, 0.9024], ["Ga", 0.676, 0.4022, 0.8793], ["O", 0.9202, 0.4487, 0.7959], ["Mg", 0.1053, 0.2367, 0.7752], ["Mg", 0.6684, 0.8209, 0.7214], ["Ga", 0.6609, 0.0022, 0.9453], ["O", 0.1291, 0.635, 0.7468], ["O", 0.4931, 0.9904, 0.6399], ["Ga", 0.5846, 0.8171, 0.8832]]}, "structure_after_r2scan": {"lattice_angstrom": [[9.228, 5.328, 0.0], [-9.228, 5.328, 0.0], [0.0, 0.0, 45.439]], "sites_fractional": [["Si", 0.0002, 0.4987, 0.6023], ["Si", 0.1636, 0.8339, 0.6036], ["Si", 0.9996, 0.0002, 0.603], ["Si", 0.1692, 0.3338, 0.6022], ["Si", 0.3347, 0.667, 0.6035], ["Si", 0.3371, 0.1692, 0.6059], ["Si", 0.4993, 0.5007, 0.6024], ["Si", 0.6653, 0.8332, 0.6026], ["Si", 0.4967, 0.9967, 0.6032], ["Si", 0.6694, 0.3351, 0.6044], ["Si", 0.832, 0.6688, 0.6018], ["Si", 0.8326, 0.1663, 0.6033], ["C", 0.1676, 0.6675, 0.5903], ["C", 0.3324, 0.0001, 0.5902], ["C", 0.1683, 0.1665, 0.59], ["C", 0.3335, 0.501, 0.589], ["C", 0.4992, 0.833, 0.5893], ["C", 0.502, 0.3347, 0.5901], ["C", 0.6647, 0.6673, 0.5888], ["C", 0.8326, 0.0001, 0.5895], ["C", 0.6651, 0.1657, 0.5902], ["C", 0.8342, 0.5009, 0.5891], ["C", 0.9995, 0.8345, 0.5888], ["C", 0.0004, 0.332, 0.5893], ["Si", 0.167, 0.667, 0.548], ["Si", 0.333, 0.0003, 0.5482], ["Si", 0.1672, 0.1663, 0.5481], ["Si", 0.3333, 0.5002, 0.5475], ["Si", 0.4996, 0.8332, 0.5476], ["Si", 0.5003, 0.3332, 0.5482], ["Si", 0.6661, 0.6667, 0.5474], ["Si", 0.8332, 0.0, 0.5478], ["Si", 0.6661, 0.1665, 0.5481], ["Si", 0.8331, 0.4998, 0.5477], ["Si", 0.0002, 0.8337, 0.5476], ["Si", 0.9998, 0.3327, 0.5476], ["C", 0.1667, 0.5, 0.5339], ["C", 0.3333, 0.8333, 0.5339], ["C", 0.1667, 1.0, 0.5339], ["C", 0.3333, 0.3333, 0.5339], ["C", 0.5, 0.6667, 0.5339], ["C", 0.5, 0.1667, 0.5339], ["C", 0.6667, 0.5, 0.5339], ["C", 0.8333, 0.8333, 0.5339], ["C", 0.6667, 1.0, 0.5339], ["C", 0.8333, 0.3333, 0.5339], ["C", 0.0, 0.6667, 0.5339], ["C", 0.0, 0.1667, 0.5339], ["Si", 0.1667, 0.5, 0.4923], ["Si", 0.3333, 0.8333, 0.4923], ["Si", 0.1667, 1.0, 0.4923], ["Si", 0.3333, 0.3333, 0.4923], ["Si", 0.5, 0.6667, 0.4923], ["Si", 0.5, 0.1667, 0.4923], ["Si", 0.6667, 0.5, 0.4923], ["Si", 0.8333, 0.8333, 0.4923], ["Si", 0.6667, 1.0, 0.4923], ["Si", 0.8333, 0.3333, 0.4923], ["Si", 0.0, 0.6667, 0.4923], ["Si", 0.0, 0.1667, 0.4923], ["C", 0.1667, 0.6667, 0.4784], ["C", 0.3333, 0.0, 0.4784], ["C", 0.1667, 0.1667, 0.4784], ["C", 0.3333, 0.5, 0.4784], ["C", 0.5, 0.8333, 0.4784], ["C", 0.5, 0.3333, 0.4784], ["C", 0.6667, 0.6667, 0.4784], ["C", 0.8333, 0.0, 0.4784], ["C", 0.6667, 0.1667, 0.4784], ["C", 0.8333, 0.5, 0.4784], ["C", 0.0, 0.8333, 0.4784], ["C", 0.0, 0.3333, 0.4784], ["Si", 0.1667, 0.6667, 0.4368], ["Si", 0.3333, 0.0, 0.4368], ["Si", 0.1667, 0.1667, 0.4368], ["Si", 0.3333, 0.5, 0.4368], ["Si", 0.5, 0.8333, 0.4368], ["Si", 0.5, 0.3333, 0.4368], ["Si", 0.6667, 0.6667, 0.4368], ["Si", 0.8333, 0.0, 0.4368], ["Si", 0.6667, 0.1667, 0.4368], ["Si", 0.8333, 0.5, 0.4368], ["Si", 0.0, 0.8333, 0.4368], ["Si", 0.0, 0.3333, 0.4368], ["C", 1.0, 0.5, 0.4231], ["C", 0.1667, 0.8333, 0.4231], ["C", 0.0, 0.0, 0.4231], ["C", 0.1667, 0.3333, 0.4231], ["C", 0.3333, 0.6667, 0.4231], ["C", 0.3333, 0.1667, 0.4231], ["C", 0.5, 0.5, 0.4231], ["C", 0.6667, 0.8333, 0.4231], ["C", 0.5, 1.0, 0.4231], ["C", 0.6667, 0.3333, 0.4231], ["C", 0.8333, 0.6667, 0.4231], ["C", 0.8333, 0.1667, 0.4231], ["Si", 1.0, 0.5, 0.3814], ["Si", 0.1667, 0.8333, 0.3814], ["Si", 0.0, 0.0, 0.3814], ["Si", 0.1667, 0.3333, 0.3814], ["Si", 0.3333, 0.6667, 0.3814], ["Si", 0.3333, 0.1667, 0.3814], ["Si", 0.5, 0.5, 0.3814], ["Si", 0.6667, 0.8333, 0.3814], ["Si", 0.5, 1.0, 0.3814], ["Si", 0.6667, 0.3333, 0.3814], ["Si", 0.8333, 0.6667, 0.3814], ["Si", 0.8333, 0.1667, 0.3814], ["C", 0.1667, 0.6667, 0.3676], ["C", 0.3333, 0.0, 0.3676], ["C", 0.1667, 0.1667, 0.3676], ["C", 0.3333, 0.5, 0.3676], ["C", 0.5, 0.8333, 0.3676], ["C", 0.5, 0.3333, 0.3676], ["C", 0.6667, 0.6667, 0.3676], ["C", 0.8333, 0.0, 0.3676], ["C", 0.6667, 0.1667, 0.3676], ["C", 0.8333, 0.5, 0.3676], ["C", 0.0, 0.8333, 0.3676], ["C", 0.0, 0.3333, 0.3676], ["H", 0.1667, 0.6667, 0.344], ["H", 0.3333, 0.0, 0.344], ["H", 0.1667, 0.1667, 0.344], ["H", 0.3333, 0.5, 0.344], ["H", 0.5, 0.8333, 0.344], ["H", 0.5, 0.3333, 0.344], ["H", 0.6667, 0.6667, 0.344], ["H", 0.8333, 0.0, 0.344], ["H", 0.6667, 0.1667, 0.344], ["H", 0.8333, 0.5, 0.344], ["H", 0.0, 0.8333, 0.344], ["H", 0.0, 0.3333, 0.344], ["Si", 0.9997, 0.5008, 0.0013], ["Si", 0.1626, 0.8317, 0.0002], ["Si", 0.0051, 0.0024, 0.9972], ["Si", 0.1661, 0.332, 0.0008], ["Si", 0.3308, 0.6645, 0.9992], ["Si", 0.3392, 0.1705, 0.0001], ["Si", 0.4998, 0.4985, 0.0004], ["Si", 0.6647, 0.8296, 0.9997], ["Si", 0.4974, 0.9969, 0.9996], ["Si", 0.6677, 0.3332, 0.0005], ["Si", 0.8318, 0.6658, 0.9995], ["Si", 0.8318, 0.165, 0.9986], ["C", 0.1667, 0.6674, 0.0139], ["C", 0.3323, 0.9989, 0.013], ["C", 0.1689, 0.1666, 0.0132], ["C", 0.3323, 0.4995, 0.0139], ["C", 0.4989, 0.8315, 0.0135], ["C", 0.5029, 0.3341, 0.0146], ["C", 0.6666, 0.6666, 0.0139], ["C", 0.8344, 0.9987, 0.0119], ["C", 0.6653, 0.1644, 0.0131], ["C", 0.833, 0.5001, 0.0139], ["C", 0.9985, 0.8342, 0.0134], ["C", 0.9978, 0.3315, 0.0139], ["Si", 0.167, 0.6668, 0.0554], ["Si", 0.3332, 0.9997, 0.0551], ["Si", 0.1668, 0.1663, 0.055], ["Si", 0.3331, 0.5001, 0.0553], ["Si", 0.4995, 0.8326, 0.0551], ["Si", 0.5005, 0.3336, 0.0556], ["Si", 0.6668, 0.667, 0.0553], ["Si", 0.8338, 0.9995, 0.0545], ["Si", 0.6664, 0.166, 0.055], ["Si", 0.8331, 0.5001, 0.0554], ["Si", 0.9995, 0.8339, 0.055], ["Si", 0.999, 0.3325, 0.0553], ["C", 0.1667, 0.5, 0.0691], ["C", 0.3333, 0.8333, 0.0691], ["C", 0.1667, 1.0, 0.0691], ["C", 0.3333, 0.3333, 0.0691], ["C", 0.5, 0.6667, 0.0691], ["C", 0.5, 0.1667, 0.0691], ["C", 0.6667, 0.5, 0.0691], ["C", 0.8333, 0.8333, 0.0691], ["C", 0.6667, 1.0, 0.0691], ["C", 0.8333, 0.3333, 0.0691], ["C", 0.0, 0.6667, 0.0691], ["C", 0.0, 0.1667, 0.0691], ["Si", 0.1667, 0.5, 0.1108], ["Si", 0.3333, 0.8333, 0.1108], ["Si", 0.1667, 1.0, 0.1108], ["Si", 0.3333, 0.3333, 0.1108], ["Si", 0.5, 0.6667, 0.1108], ["Si", 0.5, 0.1667, 0.1108], ["Si", 0.6667, 0.5, 0.1108], ["Si", 0.8333, 0.8333, 0.1108], ["Si", 0.6667, 1.0, 0.1108], ["Si", 0.8333, 0.3333, 0.1108], ["Si", 0.0, 0.6667, 0.1108], ["Si", 0.0, 0.1667, 0.1108], ["C", 0.1667, 0.6667, 0.1247], ["C", 0.3333, 0.0, 0.1247], ["C", 0.1667, 0.1667, 0.1247], ["C", 0.3333, 0.5, 0.1247], ["C", 0.5, 0.8333, 0.1247], ["C", 0.5, 0.3333, 0.1247], ["C", 0.6667, 0.6667, 0.1247], ["C", 0.8333, 0.0, 0.1247], ["C", 0.6667, 0.1667, 0.1247], ["C", 0.8333, 0.5, 0.1247], ["C", 0.0, 0.8333, 0.1247], ["C", 0.0, 0.3333, 0.1247], ["Si", 0.1667, 0.6667, 0.1662], ["Si", 0.3333, 0.0, 0.1662], ["Si", 0.1667, 0.1667, 0.1662], ["Si", 0.3333, 0.5, 0.1662], ["Si", 0.5, 0.8333, 0.1662], ["Si", 0.5, 0.3333, 0.1662], ["Si", 0.6667, 0.6667, 0.1662], ["Si", 0.8333, 0.0, 0.1662], ["Si", 0.6667, 0.1667, 0.1662], ["Si", 0.8333, 0.5, 0.1662], ["Si", 0.0, 0.8333, 0.1662], ["Si", 0.0, 0.3333, 0.1662], ["C", 1.0, 0.5, 0.18], ["C", 0.1667, 0.8333, 0.18], ["C", 0.0, 0.0, 0.18], ["C", 0.1667, 0.3333, 0.18], ["C", 0.3333, 0.6667, 0.18], ["C", 0.3333, 0.1667, 0.18], ["C", 0.5, 0.5, 0.18], ["C", 0.6667, 0.8333, 0.18], ["C", 0.5, 1.0, 0.18], ["C", 0.6667, 0.3333, 0.18], ["C", 0.8333, 0.6667, 0.18], ["C", 0.8333, 0.1667, 0.18], ["Si", 1.0, 0.5, 0.2216], ["Si", 0.1667, 0.8333, 0.2216], ["Si", 0.0, 0.0, 0.2216], ["Si", 0.1667, 0.3333, 0.2216], ["Si", 0.3333, 0.6667, 0.2216], ["Si", 0.3333, 0.1667, 0.2216], ["Si", 0.5, 0.5, 0.2216], ["Si", 0.6667, 0.8333, 0.2216], ["Si", 0.5, 1.0, 0.2216], ["Si", 0.6667, 0.3333, 0.2216], ["Si", 0.8333, 0.6667, 0.2216], ["Si", 0.8333, 0.1667, 0.2216], ["C", 0.1667, 0.6667, 0.2355], ["C", 0.3333, 0.0, 0.2355], ["C", 0.1667, 0.1667, 0.2355], ["C", 0.3333, 0.5, 0.2355], ["C", 0.5, 0.8333, 0.2355], ["C", 0.5, 0.3333, 0.2355], ["C", 0.6667, 0.6667, 0.2355], ["C", 0.8333, 0.0, 0.2355], ["C", 0.6667, 0.1667, 0.2355], ["C", 0.8333, 0.5, 0.2355], ["C", 0.0, 0.8333, 0.2355], ["C", 0.0, 0.3333, 0.2355], ["H", 0.1667, 0.6667, 0.2591], ["H", 0.3333, 0.0, 0.2591], ["H", 0.1667, 0.1667, 0.2591], ["H", 0.3333, 0.5, 0.2591], ["H", 0.5, 0.8333, 0.2591], ["H", 0.5, 0.3333, 0.2591], ["H", 0.6667, 0.6667, 0.2591], ["H", 0.8333, 0.0, 0.2591], ["H", 0.6667, 0.1667, 0.2591], ["H", 0.8333, 0.5, 0.2591], ["H", 0.0, 0.8333, 0.2591], ["H", 0.0, 0.3333, 0.2591], ["Mg", 0.8436, 0.7176, 0.7719], ["Mg", 0.5631, 0.5074, 0.7773], ["Ga", 0.2942, 0.63, 0.883], ["O", 0.3218, 0.7356, 0.7949], ["N", 0.34, 0.9675, 0.7509], ["O", 0.5074, 0.6714, 0.6862], ["O", 0.9906, 0.8038, 0.7385], ["O", 0.6511, 0.1404, 0.7386], ["O", 0.3162, 0.484, 0.7435], ["O", 0.4943, 0.9836, 0.963], ["N", 0.8254, 0.16, 0.9598], ["Mg", 0.3106, 0.9866, 0.6647], ["N", 0.307, 0.9882, 0.8471], ["Ga", 0.1524, 0.8098, 0.7581], ["Ga", 0.2488, 0.5592, 0.7729], ["Ga", 0.7566, 0.958, 0.7775], ["Mg", 0.8392, 0.0155, 0.8356], ["O", 0.0372, 0.3583, 0.9184], ["O", 0.3495, 0.6685, 0.6403], ["O", 0.9106, 0.2232, 0.8515], ["Mg", 0.4191, 0.131, 0.8857], ["N", 0.8268, 0.6713, 0.6396], ["Mg", 0.818, 0.6308, 0.7141], ["Mg", 0.319, 0.1481, 0.7584], ["Ga", 0.1558, 0.4951, 0.9454], ["O", 0.8368, 0.6692, 0.9636], ["O", 0.0366, 0.017, 0.8467], ["O", 0.3202, 0.3561, 0.6897], ["Ga", 0.4727, 0.0, 0.7192], ["O", 0.8009, 0.8311, 0.8009], ["O", 0.6123, 0.1877, 0.8674], ["O", 0.2111, 0.1272, 0.795], ["O", 0.7356, 0.8225, 0.8604], ["N", 0.6798, 0.3395, 0.6431], ["Ga", 0.3302, 0.5069, 0.6647], ["Ga", 0.9693, 0.2958, 0.8132], ["Mg", 0.4809, 0.484, 0.7193], ["Mg", 0.0713, 0.2653, 0.8826], ["O", 0.1771, 0.3418, 0.6387], ["O", 0.6291, 0.4898, 0.688], ["O", 0.7504, 0.5455, 0.8566], ["Ga", 0.3775, 0.3984, 0.8921], ["N", 0.4266, 0.7886, 0.8588], ["O", 0.6479, 0.8227, 0.9623], ["O", 0.9118, 0.0824, 0.9018], ["O", 0.8329, 0.166, 0.64], ["Ga", 0.945, 0.44, 0.7561], ["O", 0.5233, 0.1797, 0.6939], ["O", 0.8221, 0.3947, 0.9011], ["O", 0.6722, 0.3359, 0.9639], ["Mg", 0.9267, 0.9201, 0.8838], ["Ga", 0.9884, 0.8223, 0.6629], ["Mg", 0.4758, 0.9274, 0.7766], ["O", 0.1538, 0.8382, 0.6397], ["N", 0.9162, 0.1134, 0.795], ["O", 0.6007, 0.9517, 0.8124], ["O", 0.0564, 0.6642, 0.8517], ["Mg", 0.1575, 0.6571, 0.7], ["O", 0.74, 0.5602, 0.7994], ["O", 0.4953, 0.3338, 0.7489], ["O", 0.8558, 0.9718, 0.7369], ["N", 0.5096, 0.3375, 0.9044], ["Mg", 0.1691, 0.168, 0.6652], ["O", 0.3549, 0.3053, 0.8486], ["O", 0.9987, 0.3119, 0.7409], ["N", 0.0234, 0.0109, 0.9582], ["O", 0.2123, 0.2352, 0.9061], ["O", 0.9696, 0.6432, 0.6856], ["Mg", 0.9703, 0.5939, 0.8909], ["Mg", 0.3098, 0.8423, 0.9391], ["Mg", 0.654, 0.1481, 0.6619], ["Mg", 0.0137, 0.3353, 0.6604], ["O", 0.9944, 0.9984, 0.6395], ["O", 0.166, 0.4853, 0.6881], ["Ga", 0.4728, 0.7494, 0.8213], ["Mg", 0.89, 0.5536, 0.8238], ["Mg", 0.8436, 0.3532, 0.9422], ["O", 0.152, 0.8289, 0.9639], ["O", 0.6607, 0.9905, 0.6882], ["N", 0.5031, 0.4976, 0.9633], ["N", 0.3449, 0.1742, 0.6435], ["Ga", 0.6629, 0.6612, 0.6625], ["O", 0.1621, 0.1655, 0.7367], ["O", 0.8102, 0.4536, 0.7331], ["N", 0.3251, 0.6605, 0.9603], ["O", 0.1231, 0.977, 0.6877], ["O", 0.9855, 0.793, 0.9046], ["O", 0.2956, 0.9868, 0.913], ["O", 0.991, 0.4858, 0.6385], ["Ga", 0.5249, 0.3555, 0.9456], ["O", 0.5895, 0.8678, 0.7543], ["O", 0.1829, 0.6773, 0.9065], ["Ga", 0.6894, 0.6518, 0.8312], ["Mg", 0.1823, 0.8488, 0.8823], ["O", 0.4962, 0.5069, 0.6393], ["Ga", 0.6262, 0.2967, 0.7298], ["Ga", 0.9925, 0.1663, 0.9397], ["O", 0.365, 0.1876, 0.9644], ["Ga", 0.023, 0.9825, 0.7216], ["N", 0.1724, 0.4053, 0.8008], ["Ga", 0.2426, 0.1138, 0.8361], ["Ga", 0.8463, 0.5165, 0.6557], ["O", 0.9941, 0.1793, 0.6888], ["Ga", 0.51, 0.322, 0.6634], ["O", 0.3566, 0.8509, 0.6911], ["Ga", 0.4819, 0.638, 0.945], ["O", 0.002, 0.5007, 0.965], ["Mg", 0.834, 0.9987, 0.6646], ["O", 0.8149, 0.8086, 0.6875], ["O", 0.6203, 0.964, 0.9062], ["O", 0.6689, 0.6373, 0.742], ["Ga", 0.4973, 0.8306, 0.6661], ["O", 0.6614, 0.8314, 0.6394], ["Mg", 0.8305, 0.1324, 0.7225], ["Mg", 0.5061, 0.0062, 0.8455], ["N", 0.4985, 0.5892, 0.8151], ["Mg", 0.1985, 0.7922, 0.8237], ["Mg", 0.7807, 0.1802, 0.8866], ["Mg", 0.2244, 0.1006, 0.9341], ["Ga", 0.1623, 0.3403, 0.7164], ["Ga", 0.9849, 0.8219, 0.9453], ["O", 0.0565, 0.7911, 0.7938], ["O", 0.2335, 0.4511, 0.8655], ["Mg", 0.016, 0.9589, 0.8047], ["Ga", 0.3141, 0.4361, 0.8292], ["O", 0.1536, 0.3284, 0.9647], ["N", 0.4532, 0.6118, 0.9035], ["Ga", 0.6675, 0.3826, 0.8803], ["O", 0.9105, 0.4191, 0.7959], ["Mg", 0.108, 0.226, 0.774], ["Mg", 0.6677, 0.8057, 0.7215], ["Ga", 0.6597, 0.9928, 0.9458], ["O", 0.1264, 0.6193, 0.7477], ["O", 0.492, 0.9847, 0.6401], ["Ga", 0.5783, 0.7975, 0.8841]]}, "definitions": "The barrier for holes is the channel's valence edge less the insulator's, and that for electrons is the insulator's conduction edge less the channel's. By our own rule, the glass's valence edge passes over one filled level for every 20 anions, which in oxides usually puts it 0.2 to 0.7 eV under the highest, and with nitrogen can put it further. Its conduction edge passes over up to as many empty levels that are spread over fewer than ten atoms.", "run_times": ["r²SCAN and HSE06 on the channel's crystal (8 atoms): 8 s on 16 vCPUs (Intel Xeon).", "melt, quench and vibrations of the glass with PET-MAD, 6 runs (128 atoms): 1,529 to 3,275 s each on 4 vCPUs (AMD EPYC, Intel Xeon).", "r²SCAN relaxation of the glass in the DFT code, 6 runs (128 atoms): 129 to 700 s each on 16 vCPUs (AMD EPYC, Intel Xeon).", "levels of the glass in the DFT code, once with HSE06 and twice with dielectric-dependent PBE0, 6 runs (128 atoms): 369 to 1,504 s each on 16 vCPUs (AMD EPYC, Intel Xeon).", "melt and quench of the insulator on the channel with PET-MAD, 10 runs (303 atoms): 773 to 2,758 s each on 16 vCPUs (AMD EPYC, Intel Xeon).", "r²SCAN relaxation of the stack in the DFT code, 10 runs (399 atoms): 201 to 541 s each on 16 vCPUs (AMD EPYC, Intel Xeon)."]}